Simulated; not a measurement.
{"formula": "BaYInO4", "space_group": "P2_1/c", "property": "spin–orbit splittings at the band edges", "method": {"name": "r²SCAN with spin–orbit coupling", "program": "dft", "known_error": "In our tests on 11 semiconductors with no atom heavier than tellurium, r²SCAN's split-off energies were typically 5% under the measured ones (in Carrier and Wei, arXiv:cond-mat/0403409), while its gaps are usually too narrow, and its spin splittings have had only one test against measurement (Sakano et al., arXiv:1205.3005)."}, "notes": ["The bands, and so the gap, were made self-consistent with spin–orbit coupling, with no atom moved.", "The crystal has an inversion, which with time reversal keeps every level twofold, so no band's spins are split.", "The remaining notes are on the crystal's structure and ground state.", "The gap in r²SCAN is typically 20 to 30% too narrow, by our tests."], "structure": {"cell": {"a": 8.974, "b": 5.966, "c": 8.287, "beta": 104.37}, "sites": [["Ba", "4e", 0.1497, 0.2481, 0.0376], ["Y", "4e", 0.4596, 0.744, 0.5991], ["In", "4e", 0.1747, 0.7389, 0.2951], ["O", "4e", 0.0168, 0.0113, 0.2316], ["O", "4e", 0.1991, 0.6876, 0.0521], ["O", "4e", 0.3438, 0.0274, 0.8952], ["O", "4e", 0.4109, 0.567, 0.8298]], "relaxed_in": "r²SCAN", "starting_structure": "a guess, made by putting other elements into another crystal's structure, and relaxing or resizing it with learned potentials"}, "values": {"r²SCAN_gap_without_the_coupling_eV": 3.29, "r²SCAN_gap_with_the_coupling_eV": 3.3, "valence_top_at": "Γ", "conduction_bottom_at": "Γ", "valence_spin_splitting_meV": 0, "valence_spin_splitting_coefficient_α_eV_Å": 0, "conduction_spin_splitting_meV": 0, "conduction_spin_splitting_coefficient_α_eV_Å": 0}, "ground_state": {"method": "r²SCAN", "program": "dft", "energy_above_hull_meV_per_atom": 0, "magnetic_order": "none"}, "notes_on_the_results": {"notes": ["Without the coupling, neither edge is a threefold level that lies clear of the other bands, so no split-off energy is given."]}, "run_times": {"this_property": ["r²SCAN+SOC single point with band energies (28 atoms, 24 k-points, with a search for the band edges over many further k-points): 30 s on 16 vCPUs (AMD EPYC)."]}}